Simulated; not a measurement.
{"formula": "Y6CN2", "space_group": "C2/m", "property": "relaxed structure and formation energy", "method": {"name": "r²SCAN+rVV10", "program": "dft", "known_error": "On layered crystals in our tests, it missed measured formation enthalpies by 0.08 eV per atom and volumes by 1.9% on average. Its competing phases and elements may have used any of our builds. Put on one zero, their energies agreed within 0.13 meV per atom in nine of ten, but about one magnetic run in fifty ended in another state."}, "notes": ["A learned potential took the relaxation's first steps, and DFT finished it. No distortion of lower symmetry was looked for, except any that an order of spins or orbitals brings, so the crystal may be unstable against one.", "The hull is built from a list of measured and predicted phases of these elements, in the same method. Most of those were relaxed by a learned potential and then loosely by DFT, which in a few left the potential's cell as it was.", "In our tests the cohesive energies of 22 transition metals missed by 0.4 eV per atom on average, and a compound carries its elements' errors in proportion.", "The states at the Fermi level are averaged over about 0.1 eV.", "A label such as Y1 counts that element's sites, in the structure's order.", "Our list of phases has no other structure of this formula, so none was compared."], "caution": "Some of these results are doubtful; see the notes after them.", "structure": {"cell": {"a": 13.415, "b": 3.548, "c": 8.554, "beta": 106.98}, "sites": [["Y", "4i", 0.0372, 0, 0.2995], ["Y", "4i", 0.2966, 0, 0.3711], ["Y", "4i", 0.368, 0, 0.9626], ["C", "2a", 0, 0, 0], ["N", "4i", 0.3315, 0, 0.6621]], "relaxed_in": "r²SCAN+rVV10", "before_relaxation": {"source": "a calculated one from the Alexandria database", "space_group": "C2/m", "cell": {"a": 13.436, "b": 3.552, "c": 8.687, "beta": 108.07}, "sites": [["Y", "4i", 0.0362, 0, 0.2959], ["Y", "4i", 0.2972, 0, 0.3744], ["Y", "4i", 0.3676, 0, 0.9592], ["C", "2a", 0, 0, 0], ["N", "4i", 0.3319, 0, 0.663]]}}, "values": {"formation_energy_eV_per_atom": -1.007, "energy_above_hull_meV_per_atom": 40, "cohesive_energy_eV_per_atom": 5.83, "band_gap_eV": 0.0, "states_at_fermi_level_per_eV_per_atom": 0.47, "unenhanced_sommerfeld_coefficient_mJ_per_K2_per_mol_of_atoms": 1.12, "density_g_per_cm3": 4.89, "volume_Å3_per_atom": 21.63, "magnetic_order": "antiferromagnetic", "kind_of_order_is_decided_in_this_method": true, "net_moment_μB_per_formula_unit": 0.0, "dimensions_of_bonding": 2, "is_polar": false, "nearest_neighbours_Å": {"Y–N": 2.4, "Y–C": 2.46}, "neighbours": {"Y1": "2 N at 2.45 Å, 1 C at 2.46 Å and 9 Y at 3.35 to 3.57 Å", "Y2": "3 N (1 at 2.40 and 2 at 2.43 Å) and 9 Y at 3.35 to 3.55 Å", "Y3": "2 C at 2.46 Å, 1 N at 2.47 Å and 9 Y at 3.38 to 3.57 Å", "C": "6 Y at 2.46 Å [CY₆ octahedron, angles 87 to 93°]", "N": "6 Y at 2.40 to 2.47 Å [NY₆ octahedron, angles 87 to 94°]"}, "lowest_mixture_of_other_formulas": [{"formula": "YN", "space_group": "Fm-3m", "share_of_atoms": 0.444, "formation_energy_eV_per_atom": -2.035, "structure_is_from": "the Materials Project"}, {"formula": "Y2C", "space_group": "R-3m", "share_of_atoms": 0.333, "formation_energy_eV_per_atom": -0.428, "structure_is_from": "the Materials Project"}, {"formula": "Y", "share_of_atoms": 0.222}], "energy_above_that_mixture_meV_per_atom": 40}, "notes_on_the_results": {"notes": ["Through its 1 C and 2 N, Y1 shares edges with 3 Y, and corners with 9 Y (Y–N/C–Y 93 to 180°). Through its 3 N, Y2 shares edges with 3 Y, and corners with 9 Y (Y–N–Y 92 to 180°). Through its 2 C and 1 N, Y3 shares edges with 3 Y, and corners with 9 Y (Y–N/C–Y 92 to 180°).", "The strongest bonds, judged by their lengths, form layers, and the shortest contact between those is Y–Y at 3.84 Å.", "The formation energy is relative to hcp Y (ferromagnetic in r²SCAN+rVV10, unlike the real metal; the moments lower that metal by about 40 meV per Y atom), graphite and N₂ molecules.", "Only some starts reach its moments, and DFT often gives such a metal moments that the real one lacks, so this one's may not be real."]}, "run_times": {"relaxation_and_ground_state": ["The learned potential PET-MAD, first guess at the structure, which DFT may not use (9 atoms): 13 s on 4 vCPUs (Intel Xeon).", "r²SCAN+rVV10 single point, 6 runs: from 9 s (9 atoms, 200 k-points, light settings) to 62 s (9 atoms, 480 k-points, spin-polarised) on 4 vCPUs, summing to 2.8 min.", "r²SCAN+rVV10 single point, 5 runs: from 6 s (9 atoms, 525 k-points) to 48 s (18 atoms, 96 k-points, spin-polarised, light settings) on 16 vCPUs, summing to 93 s.", "r²SCAN+rVV10 single point, 2 runs (18 atoms, 96 k-points, spin-polarised, light settings): 4 s each on one H100 GPU.", "r²SCAN+rVV10 relaxation, 2 runs (spin-polarised): 5 s (18 atoms, 135 k-points, 6 steps) and 6 s (9 atoms, 225 k-points, 9 steps) on one H100 GPU.", "r²SCAN+rVV10 relaxation (9 atoms, 225 k-points, 7 steps): 9 s on 16 vCPUs (AMD EPYC).", "r²SCAN+rVV10 relaxation (9 atoms, 225 k-points, 3 steps): 18 s on 4 vCPUs (AMD EPYC).", "r²SCAN+rVV10 single point with band energies (18 atoms, 240 k-points, bands at 183 k-points, spin-polarised): 35 s on 16 vCPUs (AMD EPYC).", "Together these used 50 vCPU-minutes and 19 s of an H100."]}}